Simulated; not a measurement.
{"formula": "La8RuAg2C", "space_group": "P-1", "property": "plasma frequency and Fermi velocity", "method": {"name": "r²SCAN", "program": "The DFT code and BoltzTraP2 26.3.1", "known_error": "In our tests on 28 metals, its plasma frequencies missed the measured ones by 13% in the median and were mostly too high, most of all in the magnets Fe and FeSn, at 1.7 and 2.6 times the measured."}, "notes": ["BoltzTraP2 interpolated the bands from 2224 irreducible k-points. The sums over the Fermi surface are at 300 K, without spin–orbit coupling. The plasma frequency is Drude's, unscreened. All electrons are taken to have one mean free path λ, which isn't calculated. Correlations that make electrons heavier are left out.", "These are the figures of the magnetic order that is given, and can change much with that order.", "The remaining notes are on the crystal's structure and ground state.", "r²SCAN can give a metal moments that are too large, or that the real one lacks, and can choose the wrong order."], "values": {"plasma_frequency_eV": 1.77, "rms_fermi_velocity_1e5_m_per_s": 2.04, "resistivity_times_mean_free_path_1e-16_ohm_m2": 34.5, "lowest_plasma_frequency_eV": 1.61, "highest_plasma_frequency_eV": 1.92, "resistivity_times_mean_free_path_along_best_axis_1e-16_ohm_m2": 30.1, "resistivity_times_mean_free_path_along_worst_axis_1e-16_ohm_m2": 40.2, "spin_polarisation_of_current_percent": 6}, "structure": {"cell": {"a": 6.918, "b": 7.432, "c": 7.843, "alpha": 105.42, "beta": 106.38, "gamma": 92.46}, "sites": [["La", "2i", 0.1748, 0.6926, 0.4704], ["La", "2i", 0.1809, 0.6624, 0.9575], ["La", "2i", 0.253, 0.1491, 0.8375], ["La", "2i", 0.2523, 0.1518, 0.3603], ["Ru", "1a", 0, 0, 0], ["Ag", "2i", 0.4994, 0.4999, 0.259], ["C", "1b", 0, 0, 0.5]], "relaxed_in": "r²SCAN", "starting_structure": "a calculated one from the Alexandria database"}, "ground_state": {"method": "r²SCAN", "program": "dft", "energy_above_hull_meV_per_atom": 53, "magnetic_order": "ferromagnetic", "kind_of_order_is_decided_in_this_method": false}, "notes_on_the_results": {"notes": ["The plasma frequency is 1.92 eV at 7° from c, 1.77 at 6° from [1−10] and 1.61 at 19° from [111], with a root mean square of 1.77.", "The resistivity times λ is 30.1 × 10⁻¹⁶ Ω m² at 5° from c, 34.6 at 4° from [1−10] and 40.2 at 19° from [111], with a harmonic mean of 34.5.", "The mean plasma frequency is 1.29 eV for the majority spin and 1.22 eV for the minority spin, which add in squares. In these sums the two spins have 0.42 and 0.46 states per eV and atom, with root-mean-square velocities of 2.15 and 1.94 × 10⁵ m/s. With one relaxation time, the current's spin polarisation is 6%, in favour of the majority spin."]}, "run_times": {"this_property": ["r²SCAN single point with band energies, 11 runs (12 atoms, 245 k-points, spin-polarised): from 1.7 min to 3.5 min (both of those: bands at 320 k-points) on 16 vCPUs, summing to 24 min.", "BoltzTraP2, band interpolation and Boltzmann transport, 4 runs (12 atoms): from 4 s (17 bands, 123 irreducible k-points) to 30 s (18 bands, 2,224 irreducible k-points) on 4 vCPUs (AMD EPYC), summing to 46 s.", "Together these used 6.5 vCPU-hours."]}}